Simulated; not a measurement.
{"formula": "LaY3In2", "space_group": "Pmc2_1", "property": "magnetic ground state among collinear orders", "method": {"name": "r²SCAN", "program": "dft", "known_error": "On metals with no moment on V to Ni or in an f shell in our tests, it told rightly whether a magnet has a net moment or is an antiferromagnet in 4 of 7, gave moments to 7 of 18 that have no magnetic order, and made weak magnets' moments several times too large. Its competing phases and elements may have used any of our builds. Put on one zero, their energies agreed within 0.13 meV per atom in nine of ten, but about one magnetic run in fifty ended in another state."}, "notes": ["The moments are spins alone, and a site's is that within a sphere whose radius is about 0.4 of its atom's shortest bond.", "A label such as Y1 counts that element's sites, in the structure's order.", "The polarisation is averaged over about 0.1 eV.", "r²SCAN can give a metal moments that are too large, or that the real one lacks, and can choose the wrong order."], "caution": "Some of these results are doubtful; see the notes after them.", "values": {"magnetic_order": "ferromagnetic", "kind_of_order_is_decided_in_this_method": true, "net_moment_μB_per_formula_unit": 1.78, "magnetisation_T": 0.12, "site_moments_μB": {"La": 0.45, "Y1": 0.12, "Y2": 0.24, "Y3": 0.21, "In1": -0.05, "In2": -0.06}, "spin_polarisation_at_fermi_level_percent": 50, "list_of_orders": [{"order": "parallel spins", "energy_meV_per_magnetic_atom": 0}, {"order": "spins opposed in none of the La–La pairs at 3.43 Å, none of the Y2–Y2 pairs at 4.69 Å, none of the La–La pairs at 5.45 Å and all of the Y2–Y2 pairs at 7.15 Å (0.2 μB on only half of the Y)", "energy_meV_per_magnetic_atom": 7.9}, {"order": "spins opposed in none of the La–La pairs at 3.43 Å and all at 5.45 Å (no moment on Y)", "energy_meV_per_magnetic_atom": 13.8}, {"order": "spins opposed in all of the La–La pairs at 3.43 Å and none at 5.45 Å (0.2 μB on La and no moment on Y)", "energy_meV_per_magnetic_atom": 31}]}, "structure": {"cell": {"a": 5.452, "b": 9.486, "c": 6.851}, "sites": [["La", "2a", 0, 0.01, 0], ["Y", "2a", 0, 0.3357, 0.2663], ["Y", "2b", 0.5, 0.1692, 0.7396], ["Y", "2b", 0.5, 0.4873, 0.0046], ["In", "2a", 0, 0.3397, 0.7563], ["In", "2b", 0.5, 0.1737, 0.2498]], "relaxed_in": "r²SCAN", "starting_structure": "a calculated one from the Alexandria database"}, "ground_state": {"method": "r²SCAN", "program": "dft", "energy_above_hull_meV_per_atom": 14}, "notes_on_the_results": {"notes": ["By their coarse meshes of k-points, the list's energies can be several meV off.", "The crystal's relaxation moved far from the starting structure.", "This is the lowest state found from 33 collinear starts. The list's distances and energies, per magnetic atom, are from rougher runs with fewer k-points, on the structure relaxed from parallel spins. With the full k-points, and relaxed only where that promised a gain, the best other state lies 7.4 meV per magnetic atom higher. The list leaves out further states, from +21 up. The atoms that count as magnetic here are all of the La and 1/3 of the Y."]}}